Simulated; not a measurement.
{"fragment": "SiBr(CH3)2", "formula": "SiC2H6Br", "face": "Mo(110)", "about": "Part of a network of reactions for the thermal atomic layer deposition of Mo on itself. The slab was cut from the crystal at rev-vdW-DF2's lattice (a = 3.149 Å), and is 6.7 Å thick, with its lowest 50% of atoms held. In rev-vdW-DF2's tests of this slab with Cl, CO and an adatom, a finer k-mesh than the energies' moved an energy of adsorption by up to 0.03 eV (1.5%), a wider cell (where the site was the same) by 0.02 eV (0.8%), and more held layers by 0.02 eV (0.9%), where the percentages are of those energies' mean size. ", "method": "Plane-wave PAW DFT. rev-vdW-DF2 made the structures and vibrations, from starts that learned potentials proposed, and r²SCAN+rVV10, optB88-vdW and RPBE are single points on those structures. optB88-vdW is close kin to rev-vdW-DF2, so their agreement shows little, and RPBE has no dispersion, so it binds large fragments too weakly. A star marks what is adsorbed. Each fragment is alone in its cell on a clean face, where a film that grows is crowded and rough. Energies are electronic, with no zero-point energy unless they say so. The slab is Mo64, with its lowest 32 atoms held, in a cell of 1.12 nm² by 25 Å, with a dipole correction. Its k-mesh is 2×2 shifted for structures and 3×3 for energies, which are extrapolated from a Gaussian smearing of 0.2 eV. Each energy had a search for lower electronic states. rev-vdW-DF2's also tested for a magnet, and the other methods have spin only where it found one. Free molecules and solids were relaxed in rev-vdW-DF2 too, in cells and meshes of their own, and each method has one cutoff for them and the slab. Atoms count as bonded within 1.22 times the sum of their covalent radii plus 0.1 Å, and hollows of different stacking aren't told apart. Wavenumbers are with the slab held still, so by the reduced mass the stretch of a bond to one of its atoms is too low, by up to about half where that atom is much the lighter.", "search": "The learned potential PET-MAD relaxed 112 starts, which were made by docking it at random sites. Another learned potential relaxed 144 more starts. DFT relaxed 4 of the proposed structures.", "known_errors": ["Against 9 binding energies of H, O and small molecules on Ru, Rh and Ir, derived from measurements, the mean absolute error was 0.33 eV (29% of the mean size) in rev-vdW-DF2, 0.49 (43%) in r²SCAN+rVV10, 0.33 (29%) in optB88-vdW and 0.29 (25%) in RPBE. In rev-vdW-DF2, all of them were too strong. RPBE's error is mostly that of NH₃ and two alkanes, which it binds too weakly or not at all. In rev-vdW-DF2, 7 differences between them of over 0.2 eV (0.61 on average) were 25% off, and 100% had the right sign. So rev-vdW-DF2 missed our pass mark (0.2 eV and 25%, with differences under 50% off and 85% right in sign). Trends between faces are barely tested. No measured case had a halogen, a precursor or a large ligand, or was on Mo or a compound.", "A random 75 early fragments were searched again, about three times as hard and from another seed. In rev-vdW-DF2 that found a state over 0.1 eV lower (3% of a mean formation energy) in 6 of them, by at most 0.8 eV. The larger ones among them had had about 50 to 65 starts on PET-MAD, where later ones have 112."], "first_starts_that_became_something_else_on_PET-MAD": {"Si(CH3)2* + Br*": 112}, "formation_energy_eV": {"reaction": "2 CH4(g) + SiH4(g) + HBr(g) → SiBr(CH3)2* + 3.5 H2(g)", "rev-vdW-DF2": -0.16, "r²SCAN+rVV10": -0.11, "optB88-vdW": -0.22, "RPBE": 1.23, "range": "1.45 eV, 337% of their mean size (0.11 eV without RPBE)", "signs": "differ, but only by RPBE's"}, "in_rev-vdW-DF2": {"bonded": "Br to 3 Mo", "bonds_to_the_slab_Å": {"Br10–Mo(s)": [2.69, 2.74, 3.04]}, "own_bonds_Å": {"C1–Si5": 1.91, "Si5–C6": 1.93, "Si5–Br10": 2.66}, "bader_charge_e": -0.53, "bader_charges_e": {"C1": -0.71, "Si5": 1.42, "C6": -0.71, "Br10": -0.54}, "work_function_eV": {"clean": 4.84, "with_it": 4.66}, "d_band_centre_of_the_bonded_atoms_when_clean_eV": -0.21, "largest_move_of_a_slab_atom_Å": 0.08, "wavenumbers_cm-1": "32 42 64 74 91 113 128 147 165 175 192 297 569 604 660 674 728 848 1084 1201 1344 1364 1376 1395 2493 2813 2914 2944 2988 3013", "poses_and_their_eV_above_it_on_the_structures_mesh": [["Br to 3 Mo", 0.0], ["Br to 3 Mo", 0.03]], "structure_Å": "C1 0.00 0.00 3.88; H2 0.54 0.85 4.33; H3 -0.98 -0.08 4.39; H4 -0.20 0.23 2.82; Si5 0.90 -1.67 4.09; C6 -0.13 -2.73 2.85; H7 -1.07 -3.11 3.30; H8 0.45 -3.59 2.48; H9 -0.44 -2.01 2.03; Br10 2.77 -1.22 2.26; Mo(s) 2.73 -2.81 0.03; Mo(s) 1.72 -0.17 0.02; Mo(s) 4.53 -0.23 0.00"}, "doubts": ["Some of these results are doubtful; see the notes after them."], "notes_on_the_results": {"doubts": ["In DFT 2 of its 4 starts didn't stay whole, and the lowest of those became Si(CH3)2* + Br*, so this minimum may be a high and short-lived one, whose energy is no guide to how strongly the face binds it."]}, "run_times": ["a search for a fragment's poses with the learned potential PET-MAD (74 atoms): 356 s on 16 vCPUs (Intel Xeon).", "relaxations with a learned potential, and not DFT (74 atoms): 28 s on one shared H100.", "rev-vdW-DF2 relaxation of a slab, 5 runs (64 to 74 atoms): 29 to 415 s each on 16 vCPUs (AMD EPYC, Intel Xeon).", "rev-vdW-DF2 single point on a slab, with a search for lower electronic states, 3 runs (64 to 74 atoms): 20 to 637 s each on 16 vCPUs (AMD EPYC, Intel Xeon).", "r²SCAN+rVV10 single point on a slab, with a search for lower electronic states, 2 runs (64 to 74 atoms): 166 to 314 s each on 16 vCPUs (AMD EPYC).", "optB88-vdW single point on a slab, with a search for lower electronic states, 2 runs (64 to 74 atoms): 41 to 141 s each on 16 vCPUs (AMD EPYC, Intel Xeon).", "RPBE single point on a slab, with a search for lower electronic states, 2 runs (64 to 74 atoms): 45 to 124 s each on 16 vCPUs (AMD EPYC, Intel Xeon).", "rev-vdW-DF2 force constants of an adsorbate by finite differences in the DFT code, 2 runs (74 atoms): 557 to 627 s each on 16 vCPUs (AMD EPYC, Intel Xeon)."]}